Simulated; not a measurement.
{"formula": "Lu2SiO5", "space_group": "C2/c", "property": "point defect", "of": {"defect": "N on O's site", "site": ["O", "8f", 0.1203, 0.2108, 0.325]}, "method": {"name": "r²SCAN supercell at one k-point, searched from several starting structures in PBEsol, corrected for its size, and set against HSE06's band edges", "program": "VASP 6.6.1, with our DFT code for the band edges and the permittivity, and pydefect 0.10.1 for the correction", "known_error": "Twenty-four acceptors' levels were 0.26 eV from measured ones on average, and mostly too deep; formation energies were 0.5 eV off for Schottky and Frenkel pairs, nearly all in halides, and a like calculation of neutral oxygen vacancies was 0.8 eV off."}, "notes": ["Each charge's spin was chosen at a k-point that splits degenerate levels, and in PBEsol unless another came close there, so a higher one may be the true one. Only the nearest neighbours are listed, so longer bonds may be left out.", "The remaining notes are on the crystal's structure and ground state.", "The gap in r²SCAN is typically 20 to 30% too narrow, by our tests."], "caution": "Some of these results are doubtful; see the notes after them.", "values": {"stable_charges": null, "transition_levels": null, "formation_energy_with_fermi_level_at_valence_band_top_eV": null, "formation_energy_with_fermi_level_in_mid_gap_eV": null}, "structure": {"cell": {"a": 14.256, "b": 6.641, "c": 10.225, "beta": 122.16}, "sites": [["Lu", "8f", 0.0371, 0.2438, 0.4675], ["Lu", "8f", 0.1408, 0.1225, 0.8371], ["Si", "8f", 0.1823, 0.4076, 0.3067], ["O", "8f", 0.0177, 0.0969, 0.8976], ["O", "8f", 0.0889, 0.4918, 0.1367], ["O", "8f", 0.1203, 0.2108, 0.325], ["O", "8f", 0.2018, 0.1502, 0.6769], ["O", "8f", 0.202, 0.4281, 0.9367]], "relaxed_in": "r²SCAN", "starting_structure": "a measured one from the Crystallography Open Database"}, "ground_state": {"method": "r²SCAN", "program": "our DFT code", "energy_above_hull_meV_per_atom": 0, "magnetic_order": "none"}, "notes_on_the_results": {"notes": ["Charges from +1 to −1 were calculated, in a supercell of 96 atoms whose images lie 10.2 Å apart. There, at one mean-value k-point, away from Γ, VASP relaxed 13 defect structures with PBEsol, and then, with r²SCAN, the best at each charge that the defect held. A relaxation stops, often at its first step in the second functional, once it is predicted to gain under 4 meV more in the first or 8 meV in the second, and that gain is counted. One that runs out of steps may have up to 50 meV left. The size correction (after Kumagai and Oba) uses a static permittivity of 9.4 to 12.2 by axis. Of three sites it is on the one that is lowest at a charge of −1, by 0.33 and 0.72 eV in PBEsol. Its other charges were started only there, and on another site its levels may differ. Of the five sites that O has, only three were calculated.", "The band edges are HSE06's, by our DFT code, 6.3 eV apart. Aligned by the mean electrostatic potential, HSE06's valence-band top lies 0.91 eV below r²SCAN's, and its conduction-band bottom 0.32 eV above r²SCAN's, whose gap is 5.02 eV with the supercell's settings. Unless it is said below, a deep level stays put while those edges move, so its depth changes by that edge's shift.", "The defect's levels aren't settled, since r²SCAN puts Lu's 4f levels so high that they make much of the valence-band top, and would take a hole that belongs elsewhere.", "What follows is what came out all the same, and none of it is settled. As the Fermi level rises through the gap, the defect's charge goes from +1 to 0, then −1. (+1/0) lies 1.10 eV above the valence-band top and 5.15 eV below the conduction-band bottom. (0/−1) lies 2.19 eV above the valence-band top and 4.06 eV below the conduction-band bottom.", "At a charge of −1, it has 1 Si at 1.66 Å and 3 Lu at 2.17 to 2.39 Å, where O had 1 Si at 1.64 Å and 2 Lu at 2.23 to 2.33 Å. At a charge of 0, with one unpaired electron and 72% of the atoms' spin on one N, it has 1 Si at 1.71 Å and 2 Lu at 2.28 to 2.35 Å, where O had 1 Si at 1.64 Å and 2 Lu at 2.23 to 2.33 Å. At a charge of +1, with two unpaired electrons and 63% of the atoms' spin on one N, it has 1 Si at 1.75 Å and 2 Lu at 2.35 to 2.44 Å, where O had 1 Si at 1.64 Å and 2 Lu at 2.23 to 2.33 Å.", "Formation energy, not settled: 1.45 eV with the Fermi level in mid-gap (1.28 eV at the valence-band top and −1.68 eV at the conduction-band bottom), under the conditions of growth that favour the defect most, with chemical potentials, counted from the elements at 0 K, of −1.03 eV for N and −4.02 eV for O, in equilibrium with N₂ gas at 1000 K and 1 bar, solid Lu₂O₃ from the Materials Project and solid Si₃N₄ from the Materials Project. Where the energy is below zero, the defect would form until it had moved the Fermi level.", "At a charge of 0 the defect can capture an electron from the conduction-band bottom, which frees 4.06 eV. Its luminescence isn't settled, since its levels aren't, so these numbers are only for information. The atoms then move, by 3.9 amu^½ Å in mass-weighted distance, and give 1.42 eV to phonons, so the emission peaks at 2.63 eV. Of that relaxation, 0.39 eV is the correction for the cell's size, mostly for the ions' polarisation beyond it. The motion and its forces are only those within the cell. By the forces that set off that motion, the phonons' mean energy is 62 meV, and so the Huang–Rhys factor is 23. That makes the band 0.70 eV wide at half its height in the cold, and 0.77 eV at 300 K. The two states' parabolas cross 1.2 eV up, which is the classical barrier to capture without light. Any error in HSE06's gap passes into these energies.", "The remaining notes are on the crystal's structure and ground state.", "An estimate puts this formula's other structure higher. It rests on a stored DFT result in our DFT code's r²SCAN."]}, "run_times": {"this_property": ["Our DFT code, r²SCAN single point (32 atoms, 30 k-points): 24 s on 4 vCPUs (AMD EPYC).", "Our DFT code, HSE06 single point (32 atoms, 16 k-points): 1.9 min on 16 vCPUs (AMD EPYC).", "Our DFT code, r²SCAN single point with band energies (32 atoms, 60 k-points, bands at 4 k-points): 16 s on 16 vCPUs (AMD EPYC).", "Our DFT code, r²SCAN DFPT Γ-point phonons, permittivity and Born charges with their ground state (32 atoms, 30 k-points, further k-points of its own for the field's response): 1.9 min on 16 vCPUs (AMD EPYC).", "pydefect, finite-size charge corrections, 14 runs: 2 to 3 s each on 4 vCPUs, summing to 32 s.", "Its runs, timed or not, include those on the perfect crystal, and any on an element, but not those behind its hull of competing phases."]}}